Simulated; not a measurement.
{"formula": "BaCdB2O5", "space_group": "C2", "property": "spin–orbit splittings at the band edges", "method": {"name": "r²SCAN with spin–orbit coupling", "program": "dft", "known_error": "In our tests on 11 semiconductors with no atom heavier than tellurium, r²SCAN's split-off energies were typically 5% under the measured ones (in Carrier and Wei, arXiv:cond-mat/0403409), while its gaps are usually too narrow, and its spin splittings have had only one test against measurement (Sakano et al., arXiv:1205.3005)."}, "notes": ["The bands, and so the gap, were made self-consistent with spin–orbit coupling, with no atom moved.", "Coordinates of k are in the reciprocal axes of the conventional cell.", "The remaining notes are on the crystal's structure and ground state.", "The gap in r²SCAN is typically 20 to 30% too narrow, by our tests."], "caution": "The crystal's structure or ground state is in some doubt; see the notes after the results.", "structure": {"cell": {"a": 6.665, "b": 9.419, "c": 3.975, "beta": 93.66}, "sites": [["Ba", "2a", 0, 0, 0], ["Cd", "2b", 0, 0.399, 0.5], ["B", "4c", 0.1733, 0.699, 0.3747], ["O", "2b", 0, 0.7627, 0.5], ["O", "4c", 0.2143, 0.2816, 0.8236], ["O", "4c", 0.228, 0.5637, 0.4553]], "relaxed_in": "r²SCAN", "starting_structure": "a calculated one, made by putting other elements into a structure from the Materials Project or the Crystallography Open Database and relaxing it with the learned potential PET-OMat"}, "values": {"r²SCAN_gap_without_the_coupling_eV": 3.38, "r²SCAN_gap_with_the_coupling_eV": 3.37, "valence_top_at": "near k = (0.33, 0, −0.46)", "conduction_bottom_at": "Γ", "valence_spin_splitting_meV": 19, "conduction_spin_splitting_meV": 0, "conduction_spin_splitting_coefficient_α_eV_Å": "under 0.05"}, "ground_state": {"method": "r²SCAN", "program": "dft", "energy_above_hull_meV_per_atom": 26, "magnetic_order": "none"}, "notes_on_the_results": {"notes": ["Without the coupling, neither edge is a threefold level that lies clear of the other bands, so no split-off energy is given.", "Spins at the valence edge: the band's two branches lie 19 meV apart, with their spins roughly along [3 0 −2]. The edge is a valley away from the k-points at which time reversal makes them meet, so it has no linear coefficient. Of such points the band comes nearest to the edge at the zone-boundary point k = (0, 0, 0.5), 96 meV lower, near which its branches part by 2αk, with α of 0.09 eV Å roughly along [1 0 0] and next to nothing across it.", "Spins at the conduction edge: the band's two branches lie within 1 meV of each other. Near Γ they have no splitting that is linear in k, or one with a coefficient under 0.05 eV Å. The fit gives about 0.005, which is too small to be resolved here.", "The remaining notes are on the crystal's structure and ground state.", "Another structure of this formula, one built by analogy with a form of SrCdB₂O₅, in space group C2/c, lies 24 meV per atom below the crystal."]}, "run_times": {"this_property": ["r²SCAN+SOC single point with band energies (9 atoms, 72 k-points, with a search for the band edges over many further k-points): 15 s on 16 vCPUs (Intel Xeon)."]}}